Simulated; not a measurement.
{"fragment": "CH3C(C)CH", "formula": "C4H4", "face": "Ru(10-11)", "about": "Part of a network of reactions for the thermal atomic layer deposition of Ru on itself. The slab was cut from the crystal at rev-vdW-DF2's lattice (a = 2.711, c = 4.276 Å), and is 6.5 Å thick, with its lowest 50% of atoms held. In rev-vdW-DF2 its surface energy is 10% above that of the lowest face that was tried, (0001). In rev-vdW-DF2's tests of this slab with Cl, CO and an adatom, a finer k-mesh than the energies' moved an energy of adsorption by up to 0.02 eV (1.0%), a wider cell (where the site was the same) by 0.008 eV (0.4%), and more held layers by 0.09 eV (4.8%), where the percentages are of those energies' mean size.", "method": "Plane-wave PAW DFT. rev-vdW-DF2 made the structures and vibrations, from starts that learned potentials proposed, and r²SCAN+rVV10, optB88-vdW and RPBE are single points on those structures. optB88-vdW is close kin to rev-vdW-DF2, so their agreement shows little, and RPBE has no dispersion, so it binds large fragments too weakly. A star marks what is adsorbed. Each fragment is alone in its cell on a clean face, where a film that grows is crowded and rough. Energies are electronic, with no zero-point energy unless they say so. The slab is Ru56, with its lowest 28 atoms held, in a cell of 0.93 nm² by 22.5 Å, with a dipole correction. Its k-mesh is 2×2 shifted for structures and 3×3 for energies, which are extrapolated from a Gaussian smearing of 0.2 eV. Each energy had a search for lower electronic states. rev-vdW-DF2's also tested for a magnet, and the other methods have spin only where it found one. Free molecules and solids were relaxed in rev-vdW-DF2 too, in cells and meshes of their own, and each method has one cutoff for them and the slab. Atoms count as bonded within 1.22 times the sum of their covalent radii plus 0.1 Å, and hollows of different stacking aren't told apart. Wavenumbers are with the slab held still, so by the reduced mass the stretch of a bond to one of its atoms is too low, by up to about half where that atom is much the lighter.", "search": "The learned potential PET-MAD relaxed 112 starts, which were made by docking it at random sites. It then tried 64 changes to the lowest. Another learned potential relaxed 144 more starts. DFT relaxed 5 of the proposed structures.", "known_errors": ["Against 9 binding energies of H, O and small molecules on Ru, Rh and Ir, derived from measurements, the mean absolute error was 0.33 eV (29% of the mean size) in rev-vdW-DF2, 0.49 (43%) in r²SCAN+rVV10, 0.33 (29%) in optB88-vdW and 0.29 (25%) in RPBE. In rev-vdW-DF2, all of them were too strong. RPBE's error is mostly that of NH₃ and two alkanes, which it binds too weakly or not at all. In rev-vdW-DF2, 7 differences between them of over 0.2 eV (0.61 on average) were 25% off, and 100% had the right sign. So rev-vdW-DF2 missed our pass mark (0.2 eV and 25%, with differences under 50% off and 85% right in sign). Trends between faces are barely tested. No measured case had a halogen, a precursor or a large ligand, or was on Mo or a compound.", "A random 75 early fragments were searched again, about three times as hard and from another seed. In rev-vdW-DF2 that found a state over 0.1 eV lower (3% of a mean formation energy) in 6 of them, by at most 0.8 eV. The larger ones among them had had about 50 to 65 starts on PET-MAD, where later ones have 112."], "first_starts_that_became_something_else_on_PET-MAD": {"CH3C(C)C* + H*": 1}, "formation_energy_eV": {"reaction": "4 CH4(g) → CH3C(C)CH* + 6 H2(g)", "rev-vdW-DF2": 2.44, "r²SCAN+rVV10": 2.72, "optB88-vdW": 2.64, "RPBE": 3.85, "range": "1.41 eV, 48% of their mean size (0.28 eV without RPBE)", "signs": "agree"}, "in_rev-vdW-DF2": {"bonded": "C to 4 Ru; C to 2 Ru; C to 3 Ru", "bonds_to_the_slab_Å": {"C1–Ru(s)": [2.1, 2.1, 2.13, 2.14], "C2–Ru(s)": [2.36, 2.36], "C3–Ru(s)": [2.12, 2.25, 2.25]}, "own_bonds_Å": {"C1–C2": 1.45, "C2–C3": 1.45, "C3–H4": 1.1, "C2–C5": 1.5, "C5–H6": 1.1, "C5–H7": 1.1, "C5–H8": 1.1}, "bader_charge_e": -0.88, "bader_charges_e": {"C1": -0.59, "C2": -0.07, "C3": -0.4, "H4": 0.06, "C5": 0.03, "H6": 0.01, "H7": 0.04, "H8": 0.04}, "work_function_eV": {"clean": 5.2, "with_it": 4.45}, "d_band_centre_of_the_bonded_atoms_when_clean_eV": -1.38, "largest_move_of_a_slab_atom_Å": 0.1, "wavenumbers_cm-1": "51 88 153 238 262 331 400 498 527 589 800 821 959 996 1025 1182 1272 1343 1418 1426 2943 2985 3005 3032", "poses_and_their_eV_above_it_on_the_structures_mesh": [["C to 4 Ru; C to 2 Ru; C to 3 Ru", 0.0], ["C to 4 Ru; C to 1 Ru; C to 2 Ru", 0.08], ["C to 4 Ru; C to 1 Ru; C to 2 Ru", 0.23], ["C to 4 Ru; C to 1 Ru; C to 2 Ru", 0.35], ["C to 3 Ru; C to 1 Ru; C to 2 Ru", 0.38]], "structure_Å": "C1 0.00 0.00 0.79; C2 -0.95 0.01 1.89; C3 -2.34 0.00 1.49; H4 -3.05 0.01 2.32; C5 -0.52 0.01 3.33; H6 -1.37 0.05 4.01; H7 0.07 -0.89 3.54; H8 0.14 0.88 3.51; Ru(s) 1.32 1.33 -0.24; Ru(s) 1.31 -1.33 -0.24; Ru(s) -1.35 -1.43 0.06; Ru(s) -1.35 1.44 0.06; Ru(s) -3.55 0.00 -0.27"}, "run_times": ["a search for a fragment's poses with the learned potential PET-MAD (64 atoms): 300 s on 16 vCPUs (Intel Xeon).", "relaxations with a learned potential, and not DFT (64 atoms): 18 s on one shared H100.", "rev-vdW-DF2 relaxation of a slab, 6 runs (56 to 64 atoms): 27 to 321 s each on 16 vCPUs (AMD EPYC, Intel Xeon).", "rev-vdW-DF2 single point on a slab, with a search for lower electronic states, 4 runs (56 to 64 atoms): 19 to 417 s each on 16 vCPUs (AMD EPYC, Intel Xeon).", "r²SCAN+rVV10 single point on a slab, with a search for lower electronic states, 2 runs (56 to 64 atoms): 134 to 187 s each on 16 vCPUs (AMD EPYC).", "optB88-vdW single point on a slab, with a search for lower electronic states, 2 runs (56 to 64 atoms): 44 to 45 s each on 16 vCPUs (AMD EPYC).", "RPBE single point on a slab, with a search for lower electronic states, 2 runs (56 to 64 atoms): 65 to 85 s each on 16 vCPUs (Intel Xeon).", "rev-vdW-DF2 force constants of an adsorbate by finite differences in the DFT code, 2 runs (64 atoms): 233 to 317 s each on 16 vCPUs (AMD EPYC)."]}